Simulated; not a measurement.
{"formula": "EuAuSb", "space_group": "P6_3/mmc", "property": "orbital make-up of the electronic states", "method": {"name": "r²SCAN+rVV10, with Löwdin's projections of the states", "program": "our DFT code", "known_error": "In our tests on 61 crystals, our DFT code and VASP agreed within 0.05 eV on a centre and 1 point on a share nine times in ten, but another choice of orbitals often changes a share by 10 to 60% of itself, and typically moves a centre by 0.1 eV, or by 0.3 for an early metal's d and 0.7 for a metal's p."}, "notes": ["Our DFT code projects the states on free atoms' orbitals, made orthogonal by Löwdin's method, and our own script averages over energy, so counts and shares are approximate.", "A shell's centre is the mean energy of the middle 80% of its filled states, over all its element's atoms, and its marks are the means around their 10% and 90% points. Its count includes its share of the bonds, so a formally empty shell has one too.", "Energies are from the Fermi level, and states are counted down to −12 eV, or −17 for Eu 5d, Sb 5s and Sb 5p. A shell may have gaps between its marks, so its centre is a mean and needn't be a level. Weight in a distant band can pull a mark far out, and the centre too.", "Densities of states are of both spins, and are converged to about 5%, except beside narrow peaks and in dips. Those at the Fermi level are averaged over about 0.1 eV, so beside a steep edge they take in its tail.", "The rest of the states lies in shells that aren't named, such as most elements' outer s, or in no orbital, as between the atoms. Most metals' empty p shells aren't projected on, so their neighbours' counts and shares take in part of that weight.", "The d shell of Eu is wide enough to take in part of the neighbours' states, so its weight in the filled states and at the Fermi level can be too high.", "These states are calculated without spin–orbit coupling, which would split Au 5d, Eu 4f and Sb 5p.", "The remaining notes are on the crystal's structure and ground state.", "r²SCAN can make the volume of a compound of divalent Eu 5% too small."], "caution": "The crystal's structure or ground state is in some doubt; see the notes after the results.", "structure": {"cell": {"a": 4.681, "c": 8.296}, "sites": [["Eu", "2a", 0, 0, 0], ["Au", "2c", "1/3", "2/3", 0.25], ["Sb", "2d", "1/3", "2/3", 0.75]], "relaxed_in": "r²SCAN+rVV10", "starting_structure": "a measured one from the Crystallography Open Database"}, "values": {"filled_shells": {"Eu 5d": {"electrons_per_atom": 1.6, "centre_eV": null, "lower_mark_eV": null, "upper_mark_eV": -1.1}, "Eu 4f": {"electrons_per_atom": 6.9, "centre_eV": -0.41, "lower_mark_eV": -0.5, "upper_mark_eV": -0.3}, "Au 5d": {"electrons_per_atom": 9.6, "centre_eV": -5.37, "lower_mark_eV": -6.3, "upper_mark_eV": -4.1}, "Sb 5s": {"electrons_per_atom": 1.5, "centre_eV": -10.2, "lower_mark_eV": -11.0, "upper_mark_eV": -5.2}, "Sb 5p": {"electrons_per_atom": 3.8, "centre_eV": -3.3, "lower_mark_eV": -6.5, "upper_mark_eV": -1.4}}, "states_at_the_fermi_level_per_eV_per_atom": 0.14, "mean_states_per_eV_per_atom_in_ranges_from_the_fermi_level": {"−1.5 to 0 eV": 1.72, "−0.3 to 0 eV": 0.42, "0 to 0.3 eV": 0.27, "0 to 1.5 eV": 0.45}, "shares_at_the_fermi_level_percent": {"Eu 5d": 42, "Eu 4f": 24, "Sb 5p": 14, "Au 5d": 6, "Sb 5s": 2, "the rest": 12}, "states_at_the_fermi_level_per_eV_per_atom_of_its_element": {"Eu 5d": 0.18, "Eu 4f": 0.1, "Au 5d": 0.026, "Sb 5s": 0.008, "Sb 5p": 0.058}}, "ground_state": {"method": "r²SCAN+rVV10", "program": "our DFT code", "energy_above_hull_meV_per_atom": 0, "magnetic_order": "ferromagnetic"}, "notes_on_the_results": {"notes": ["Part of Eu 5d lies far down, among the s bands, which pull its lower mark down to −9.7 eV, and can pull its centre too, which comes out at −3.89 eV, so neither is given as a value.", "Within 1.5 eV of the Fermi level the density of states, per eV and atom and averaged over about 0.1 eV, is highest (10.19) at −0.40 eV. It stays above half of that from −0.53 to −0.33 eV. Within 1.5 eV of the Fermi level it is lowest (0.067) at −0.75 eV.", "The remaining notes are on the crystal's structure and ground state.", "r²SCAN puts europium's filled 4f states too high, which often closes a gap, and then makes its magnetic order unreliable. In that functional the crystal's electrons nearly fill whole bands, so the real one may well be a semiconductor.", "Spin–orbit coupling takes the ground state's density of states at the Fermi level from 0.14 to 0.23 per eV per atom.", "r²SCAN+rVV10 can choose the wrong magnetic order in a metal."]}, "run_times": {"this_property": ["Our DFT code, r²SCAN+rVV10 single point with density of states (6 atoms, 405 k-points, 2,048-point k-mesh for the density of states, spin-polarised): 32 s on 16 vCPUs (AMD EPYC)."]}}